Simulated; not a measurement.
{"formula": "TiV6Al", "space_group": "Amm2", "property": "magnetic ground state among collinear orders", "method": {"name": "r²SCAN", "program": "dft", "known_error": "On metals of V to Ni other than oxides and halides in our tests, it told rightly whether a magnet has a net moment or is an antiferromagnet in 82 of 96, made strong magnets' net moments 14% too large on average, and gave moments to 13 of 22 that have no magnetic order. Its competing phases and elements may have used any of our builds. Put on one zero, their energies agreed within 0.13 meV per atom in nine of ten, but about one magnetic run in fifty ended in another state."}, "notes": ["The moments are spins alone, and a site's is that within a sphere whose radius is about 0.4 of its atom's shortest bond.", "A label such as V1 counts that element's sites, in the structure's order.", "The polarisation is averaged over about 0.1 eV.", "Moments that are too large can reverse the polarisation's sign, as they do in iron.", "In our tests r²SCAN made most magnetic metals' net moments too large, a few by over half. A weak moment can be several times too large, and even a large one may not be real.", "r²SCAN's large moments on V made several metals' volumes over 5% too large in our tests."], "caution": "Some of these results are doubtful; see the notes after them.", "values": {"magnetic_order": "ferrimagnetic", "kind_of_order_is_decided_in_this_method": true, "net_moment_μB_per_formula_unit": 0.8, "magnetisation_T": 0.08, "site_moments_μB": {"Ti": 0.03, "V1": 0.52, "V2": 0.15, "V3": [1.67, -1.7], "V4": [1.75, -1.67]}, "spin_polarisation_at_fermi_level_percent": 33, "list_of_orders": [{"order": "the ground state's order (spins opposed in half of the V1–V4 pairs at 2.62 Å and all of the V3–V4 pairs at 3.08 Å)", "energy_meV_per_magnetic_atom": -122}, {"order": "spins opposed in half of the V1–V4 pairs at 2.62 Å and none of the V3–V4 pairs at 3.08 Å (0.3 to 1.4 μB on only 5/6 of the V)", "energy_meV_per_magnetic_atom": -15.8}, {"order": "spins opposed in all of the V1–V4 pairs at 2.62 Å (0.6 μB on Ti and 0.2 to 1.1 μB on only 2/3 of the V)", "energy_meV_per_magnetic_atom": 0}]}, "structure": {"cell": {"a": 4.304, "b": 6.204, "c": 8.722}, "sites": [["Ti", "2a", 0, 0, 0], ["V", "2a", 0, 0, 0.4789], ["V", "2b", 0.5, 0, 0.7434], ["V", "4d", 0, 0.227, 0.7402], ["V", "4e", 0.5, 0.2392, 0.4916], ["Al", "2b", 0.5, 0, 0.2384]], "relaxed_in": "r²SCAN", "starting_structure": "a calculated one from the Alexandria database"}, "ground_state": {"method": "r²SCAN", "program": "dft", "energy_above_hull_meV_per_atom": 11}, "notes_on_the_results": {"notes": ["By their coarse meshes of k-points, the list's energies can be several meV off.", "Spins are opposed in half of the V1–V4 pairs at 2.62 Å and in half of the V1–V3 pairs at 2.68 Å.", "This is the lowest state found from 69 collinear starts. The list's distances and energies, per magnetic atom, are from rougher runs with fewer k-points, on one structure close to the final one. With the two compared states relaxed and with the full k-points, this state lies 97 meV per magnetic atom below the state that parallel spins led to. Some spins of a parallel start turned over by themselves, so there is no relaxed parallel state to compare with. The list leaves out further states, from +9.3 up. The atoms that count as magnetic here are 5/6 of the V.", "In its magnetic order, a distortion shifts atoms by up to 0.02 Å, which is averaged out in the structure that is given."]}}